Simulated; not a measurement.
{"material": "amorphous As₂₁Ge₅Te₇₄", "family": "selector and phase-change alloys", "design": {"base": "Te", "second": "Ge", "second_percent": 5, "third": "As", "third_percent": 21, "fourth": null, "fourth_percent": 0}, "nominal_atomic_percent": {"As": 21.0, "Ge": 5.0, "Te": 74.0}, "method": "A learned potential (a NEP) cooled 6 melts of about 100 atoms (starting temperature 1200 K) at 0.7 K/ps, under 0.3 GPa, and another, PET-MAD, annealed them. r²SCAN+rVV10 then relaxed each glass's atoms and volume at 0 K. The melts were cooled under a load, which was chosen to bring six trial glasses near their measured densities. So fast a quench leaves more disorder than a real glass has, and the composition may really crystallise or unmix. The cells were relaxed in r²SCAN+rVV10 at one k-point, without spin, first by VASP and then more tightly by our DFT code, which moved a cell's atoms by up to 0.62 Å. The density, the neighbours, the spectrum and HSE06's levels are our DFT code's, of the cells as it left them. The moduli, the formation energy and any dielectric constant are VASP's, of the cells as VASP had left them. A cell counts as relaxed if no force is over 0.15 eV/Å. A learned potential proposes how the ions follow a strain or a field, and directions in which it slides are pinned. That can leave one cell's modulus a fifth too high. The moduli are Voigt's averages, an upper bound. Neighbours are counted within 0.4 Å of the sum of their covalent radii but not across four-membered rings, and their means are over the atoms. The mean bond length averages each kind of bond's median. The formation energy is from the elements' crystals and molecules, whose runs had their own cutoff and k-meshes, with no correction. The electrons' responses are plain r²SCAN's. The spectrum is our DFT code's, of independent electrons on a 2×2×2 mesh, with the empty bands raised by HSE06's shift. Tauc's line is fitted where α is 100,000 to 400,000 per cm. The index is at 1550 nm, from that spectrum alone. The index leaves out the defects' absorption, below the Tauc gap or under 0.25 eV in r²SCAN. From that cut up to the foot of the range of Tauc's fit, or to 0.2 eV above the cut if that is higher, ε₂ is capped by a curve of Tauc's form, (1 − cut/E)², which is scaled to meet the spectrum there, so that ε₂ falls to zero with no step. That shape is a choice. The index's standard error holds the cut and the cap still. A nearly gapless cell's index can be a fifth from the others'. The gap between a cell's HSE06 levels is left out where its gap at Γ in r²SCAN+rVV10 is under 0.25 eV, as such a cell may have a lower state with spin. In plain r²SCAN the mean gap of the cells whose HSE06 gaps are given is 0.58 eV at Γ, but 0.39 eV on the spectrum's mesh, so a gap at Γ can overstate a cell's band gap.", "check_against_measurements": {"summary": "Against measurements on chalcogenide films and glasses, this method's mean error, and its root-mean-square error in a change, were: density 3% low and 4% (32 cases, and 1 with no value); Young's modulus 14% low and 20% (32 cases); index 7% high and 11% (18 cases); dielectric constant κ 4% high and 24% (8 cases, and 2 with no value); Tauc gap 22% low and 29% (27 cases). Over amorphous materials of all sorts, they were 1% high and 2% for 50 bond lengths, and 1% high and 13% for 53 coordination numbers. Between like materials the Tauc gap did no better than predicting no change. There were too few cases to judge dielectric constant κ. No formation energy or thermal conductivity was compared. The check didn't have the cap on the spectrum, or our DFT code's relaxation, spectra and levels, so the errors with those are untested.", "properties": {"density": {"bar": "met", "least_change_taken_as_resolved": "10%"}, "Young's modulus": {"bar": "missed, with an error in a change of 20%, against a bar of 13% and 44% for predicting no change", "least_change_taken_as_resolved": "22%"}, "refractive index": {"bar": "missed, with an error in a change of 11%, against a bar of 3.5% and 22% for predicting no change", "least_change_taken_as_resolved": "13%"}, "mean bond length": {"bar": "missed, with an error in a change of 2.7% among films, against a bar of 2% and 22% for predicting no change", "least_change_taken_as_resolved": "4%"}, "mean coordination number": {"bar": "missed, with an error in a change of 13% (15% among films), against a bar of 10% and 69% for predicting no change", "least_change_taken_as_resolved": "17%"}}, "failed": {"Tauc gap, between like materials": "an error in a change of 29%, against a bar of 9% and 24% for predicting no change"}}, "density_g_per_cm3": {"mean": 5.483, "standard_error": 0.036, "cells": 6}, "youngs_modulus_gpa": null, "refractive_index": {"mean": 4.513, "standard_error": 0.117, "cells": 6}, "tauc_gap_ev": {"mean": 0.696, "standard_error": 0.04, "cells": 6}, "mean_coordination": {"mean": 2.46, "standard_error": 0.022, "cells": 6}, "mean_bond_length_angstrom": {"mean": 2.706, "standard_error": 0.006, "cells": 6}, "formation_energy_ev_per_atom": {"mean": 0.109, "standard_error": 0.002, "cells": 6}, "reuss_lower_bound_on_youngs_modulus_gpa": null, "neighbours": {"As": {"As": {"number": 0.841, "median_distance_angstrom": 2.498}, "Ge": {"number": 0.103, "median_distance_angstrom": 2.497}, "Te": {"number": 2.119, "median_distance_angstrom": 2.651}}, "Ge": {"As": {"number": 0.433, "median_distance_angstrom": 2.497}, "Te": {"number": 3.5, "median_distance_angstrom": 2.628}}, "Te": {"As": {"number": 0.601, "median_distance_angstrom": 2.651}, "Ge": {"number": 0.236, "median_distance_angstrom": 2.628}, "Te": {"number": 1.351, "median_distance_angstrom": 2.829}}}, "spectrum": {"note": "Near and below the gap it includes the defect states that so fast a quench leaves. There one cell's transition can dominate, and so coarse a mesh can exaggerate it.", "photon_energy_ev": [0.2, 0.7, 1.2, 1.7, 2.2, 2.7, 3.2, 3.7], "epsilon_2": [0.0, 2.701, 8.071, 15.14, 18.373, 18.306, 15.162, 12.269]}, "each_cells_hse06_gap_between_levels_at_gamma_ev": [0.931, null, 0.472, 0.95, 0.92, 0.957], "hse06_shift_of_the_spectrum_ev": 0.315, "each_cells_refractive_index": [4.451, 4.479, 5.052, 4.35, 4.339, 4.367], "notes_on_the_results": {"why_null": "Values of youngs_modulus_gpa and reuss_lower_bound_on_youngs_modulus_gpa that aren't known to be sound are left out.", "remarks": ["Cell 1 gave no response to a field. As VASP had left it, its gap in r²SCAN is under 0.25 eV on the spectrum's finer mesh, which is too narrow for a finite field, and its response is left out.", "Cell 2 gave no response to a field. As VASP had left it, its gap in r²SCAN is under 0.25 eV, which is too narrow for a finite field.", "Cell 3 gave no response to a field. As VASP had left it, its gap in r²SCAN is under 0.25 eV, which is too narrow for a finite field.", "Cell 4 gave no response to a field. The electrons didn't reach self-consistency.", "HSE06's highest filled and lowest empty levels at Γ may be a defect's.", "HSE06's shift is how much further apart it puts the six levels on each side of the gap, on average, than r²SCAN does.", "Tauc's line is fitted to the cells' mean r²SCAN spectrum of independent electrons, raised by HSE06's shift, where α is 100,000 to 400,000 cm⁻¹.", "The cells that have a spectrum have a mean density of 5.483 g/cm³.", "These cells' mean spectrum absorbs at the index's wavelength (α is about 30,000 cm⁻¹, before any cap), so that figure is the real part.", "The index depends on the place and the shape of its cut. With a linear ramp from 0.2 eV below the cut to 0.2 eV above it, in place of the cap, it would be 4.562."]}, "run_times": ["melt and quench on a learned NEP in LAMMPS, and an anneal on PET-MAD-S 1.6, 6 runs (97 to 103 atoms): 909 to 1,011 s each on 4 vCPUs (AMD EPYC).", "r²SCAN+rVV10 relaxation in our DFT code, 6 runs (97 to 103 atoms): 209 to 350 s each on 8 vCPUs (Intel Xeon).", "r²SCAN optical spectrum and HSE06 levels in our DFT code, 6 runs (97 to 103 atoms): 132 to 311 s each on 16 vCPUs (AMD EPYC, Intel Xeon)."]}